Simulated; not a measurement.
{"formula": "Ba4Nb2O9", "space_group": "P6_3/m", "property": "electric field gradients and quadrupole couplings", "method": {"name": "r²SCAN", "program": "dft", "known_error": "In our tests on 74 crystals, 83 quadrupole couplings of various elements lay typically 10% from the measured ones, and within 25% four times in five, though small ones can be far off."}, "notes": ["The gradients are for atoms at rest. Vzz is the tensor's principal value of largest size. A coupling is the size of eQVzz/h, for the isotope's tabulated quadrupole moment Q (Stone, IAEA, INDC(NDS)-0833, 2021). A site's number counts its element's sites in the structure's order.", "The remaining notes are on the crystal's structure and ground state.", "In a wide-gap oxide of Ti, V, Nb, Ta, Mo or W, the gap in r²SCAN is typically 0 to 15% below the measured edge of absorption, by our tests."], "caution": "Some of these results are doubtful; see the notes after them.", "structure": {"cell": {"a": 6.09, "c": 16.548}, "sites": [["Ba", "2a", 0, 0, 0.25], ["Ba", "2b", 0, 0, 0], ["Ba", "4f", "1/3", "2/3", 0.1352], ["Nb", "4f", "1/3", "2/3", 0.6591], ["O", "6h", 0.4731, 0.0431, 0.25], ["O", "12i", 0.1102, 0.3554, 0.6088]], "relaxed_in": "r²SCAN", "starting_structure": "a calculated one from the Materials Project"}, "values": {"sites": {"Ba1": {"Vzz_1e21_V_per_m2": 4.99, "asymmetry": 0.0, "isotope": "137Ba", "quadrupole_coupling_size_MHz": 28.4, "highest_NQR_line_MHz": 14.2}, "Ba2": {"Vzz_1e21_V_per_m2": -20.0, "asymmetry": 0.0, "isotope": "137Ba", "quadrupole_coupling_size_MHz": 114, "highest_NQR_line_MHz": 57.0}, "Ba3": {"Vzz_1e21_V_per_m2": 15.0, "asymmetry": 0.0, "isotope": "137Ba", "quadrupole_coupling_size_MHz": 85.8, "highest_NQR_line_MHz": 42.9}, "Nb": {"Vzz_1e21_V_per_m2": 6.57, "asymmetry": 0.0, "Vzz_axis": "along c", "isotope": "93Nb", "quadrupole_coupling_size_MHz": 50.8, "highest_NQR_line_MHz": 8.47}, "O1": {"Vzz_1e21_V_per_m2": 2.78, "asymmetry": 0.87, "isotope": "17O", "quadrupole_coupling_size_MHz": 1.72, "highest_NQR_line_MHz": 0.464}, "O2": {"Vzz_1e21_V_per_m2": -1.64, "asymmetry": 0.52, "isotope": "17O", "quadrupole_coupling_size_MHz": 1.01, "highest_NQR_line_MHz": 0.291}}}, "ground_state": {"method": "r²SCAN", "program": "dft", "energy_above_hull_meV_per_atom": 0, "magnetic_order": "none"}, "notes_on_the_results": {"notes": ["By Löwdin's projections, Nb's d orbitals hold 3.13 electrons, and dxy + dx²−y² − (dxz + dyz)/2 − dz² is +0.05, with z along the axis of Vzz. These counts move charge from anions to cations, so they compare only between sites with like neighbours, and to about 0.03 electron. A positive imbalance makes Vzz more positive, but uneven p orbitals, which aren't counted, often outweigh it.", "Where the asymmetry is near 1, Vzz's sign and axis say little."]}, "run_times": {"this_property": ["r²SCAN single point with electric field gradients (30 atoms, 108 k-points): 13 s on 16 vCPUs (AMD EPYC).", "r²SCAN single point (30 atoms, 108 k-points): 20 s on 16 vCPUs (AMD EPYC).", "Together these used 8.8 vCPU-minutes."]}}